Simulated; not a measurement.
{"material": "amorphous Hf₀.₈Al₀.₂O₁.₃₈N₀.₃₅ on monolayer WSe₂", "family": "amorphous insulators on monolayer channels", "design": {"channel": "WSe2", "host": "Hf", "guest": "Al", "share": 0.2, "nitrogen": 0.2}, "what": "one cell of amorphous Hf₀.₈Al₀.₂O₁.₃₈N₀.₃₅", "formula": "Al8Hf32N14O55", "method": "Quenched from the melt with the learned potential PET-MAD, which also gave the vibrations, and relaxed with its cell in r²SCAN (our DFT code). The gap with vibrations is from one snapshot, so its difference from the gap at rest is noisy. A gap is at Γ. It passes over one filled level for every 20 anions, and up to as many empty ones that are spread over fewer than ten atoms. The optical permittivity is from r²SCAN in VASP.", "check_against_measurements": {"summary": "This method failed its check, against 20 barriers for holes by photoemission on MoS₂ and WS₂ of one or more layers. A change of insulator was 1.31 eV off (root mean square), where 0.5 was allowed and predicting no change gives 1.28. The values were 1.0 eV off, and the worst, one each of TiO₂ and ZnO, 2.5 eV. Three changes of channel on silica were 0.95 eV off, against 0.57. Six conduction edges by internal photoemission were from 0.4 eV too low to 1.4 eV too high. These figures are from before hydrogen was tethered to the anions in the melt. The channel's gap, which the barrier for electrons subtracts, is unchecked, as are the density, the permittivity and the bonds.", "properties": {}}, "caveats": ["By our own rule, a cell is partly crystallised if its cations' strongest Bragg peak is over half a perfect crystal's. Glassy ones have 0.15 to 0.4 of it, and some lie between.", "The hybrid's gaps of these glasses can miss those of real films by about 2 eV either way. Silica's is 9.9 eV against a measured 8.9 (Afanas'ev and Stesmans, 2000)."], "quench_ps": 14.4, "partly_crystallised": false, "density_g_cm3": 8.166, "optical_permittivity_zz": 4.418, "gap_ev": {"r2scan": 3.448, "hse06": 4.325, "dielectric_dependent_pbe0": 4.876, "dielectric_dependent_pbe0_with_vibrations": 4.725}, "cations": {"Al": {"anions_around": 4.125, "median_bond_angstrom": 1.802}, "Hf": {"anions_around": 6.156, "median_bond_angstrom": 2.133}}, "largest_force_left_ev_angstrom": 0.043, "structure_from_learned_potential": {"lattice_angstrom": [[11.239, 0.0, 0.0], [0.0, 11.239, 0.0], [0.0, 0.0, 11.239]], "sites_fractional": [["Al", 0.2159, 0.2516, 0.0509], ["O", 0.2516, 0.223, 0.7558], ["Hf", 0.3177, 0.4581, 0.2013], ["O", 0.4448, 0.8805, 0.3603], ["O", 0.3523, 0.257, 0.9641], ["O", 0.2158, 0.9408, 0.5199], ["O", 0.7173, 0.0083, 0.9104], ["O", 0.1221, 0.6236, 0.5304], ["O", 0.9879, 0.4236, 0.1437], ["Al", 0.6145, 0.366, 0.6941], ["O", 0.0575, 0.1409, 0.6823], ["O", 0.8511, 0.7888, 0.9743], ["O", 0.9469, 0.6616, 0.3744], ["O", 0.2436, 0.0285, 0.3071], ["Hf", 0.0753, 0.2919, 0.8094], ["Hf", 0.3339, 0.316, 0.6279], ["O", 0.2116, 0.4466, 0.7487], ["O", 0.1904, 0.5161, 0.3204], ["Hf", 0.2745, 0.7289, 0.9929], ["Hf", 0.7907, 0.4045, 0.4454], ["Hf", 0.0862, 0.9536, 0.6607], ["O", 0.7956, 0.8012, 0.4687], ["O", 0.1269, 0.6571, 0.8918], ["O", 0.0575, 0.7815, 0.6828], ["O", 0.8101, 0.7915, 0.2062], ["O", 0.4773, 0.0744, 0.8103], ["O", 0.7874, 0.5784, 0.5211], ["Hf", 0.9338, 0.078, 0.2371], ["O", 0.0355, 0.9163, 0.2618], ["Hf", 0.1577, 0.6293, 0.7142], ["O", 0.022, 0.6467, 0.1393], ["O", 0.7986, 0.0154, 0.3084], ["N", 0.2623, 0.2757, 0.204], ["O", 0.1183, 0.857, 0.0168], ["Hf", 0.4668, 0.2196, 0.1145], ["Hf", 0.0125, 0.5159, 0.3007], ["Hf", 0.4714, 0.717, 0.2708], ["O", 0.4556, 0.4165, 0.0659], ["O", 0.305, 0.738, 0.6735], ["O", 0.7377, 0.9895, 0.6729], ["O", 0.9091, 0.199, 0.8834], ["Hf", 0.5713, 0.0627, 0.6485], ["O", 0.1385, 0.1485, 0.9613], ["Hf", 0.7917, 0.1427, 0.0075], ["Hf", 0.0455, 0.9967, 0.9327], ["N", 0.3823, 0.6204, 0.8768], ["N", 0.7798, 0.4841, 0.2816], ["O", 0.1625, 0.3703, 0.9625], ["N", 0.9408, 0.3228, 0.6722], ["Hf", 0.3429, 0.4486, 0.9027], ["Al", 0.2458, 0.5772, 0.4538], ["N", 0.9408, 0.9711, 0.7858], ["Hf", 0.0709, 0.5274, 0.0081], ["Hf", 0.3675, 0.8449, 0.5206], ["Al", 0.2182, 0.1844, 0.3351], ["N", 0.9177, 0.0133, 0.0671], ["O", 0.4642, 0.1156, 0.2705], ["Hf", 0.6028, 0.4674, 0.169], ["Hf", 0.0248, 0.2448, 0.52], ["O", 0.5537, 0.6391, 0.6497], ["Hf", 0.4953, 0.5567, 0.4829], ["N", 0.25, 0.552, 0.0638], ["O", 0.5984, 0.6848, 0.4059], ["Hf", 0.3147, 0.0905, 0.8727], ["Hf", 0.9715, 0.8157, 0.125], ["N", 0.6151, 0.0425, 0.4763], ["N", 0.3625, 0.6851, 0.4383], ["O", 0.9952, 0.9172, 0.4996], ["Hf", 0.5369, 0.9758, 0.9676], ["Hf", 0.7843, 0.9776, 0.4779], ["O", 0.7306, 0.4771, 0.7379], ["O", 0.8544, 0.2228, 0.1625], ["Al", 0.7075, 0.6141, 0.6543], ["O", 0.7245, 0.3931, 0.0573], ["O", 0.7288, 0.2516, 0.4003], ["O", 0.7972, 0.7339, 0.6978], ["Hf", 0.46, 0.7485, 0.7788], ["Al", 0.1143, 0.9643, 0.3918], ["Hf", 0.564, 0.1964, 0.4018], ["Al", 0.8384, 0.3789, 0.1595], ["Hf", 0.3871, 0.9646, 0.2074], ["Hf", 0.6843, 0.7807, 0.0733], ["O", 0.8833, 0.1266, 0.5341], ["O", 0.3874, 0.8604, 0.9065], ["N", 0.3788, 0.054, 0.047], ["O", 0.4634, 0.3801, 0.7521], ["Hf", 0.7614, 0.6743, 0.3347], ["O", 0.5577, 0.3092, 0.2477], ["N", 0.6222, 0.6486, 0.1679], ["Hf", 0.8563, 0.1401, 0.713], ["N", 0.5563, 0.8912, 0.1276], ["N", 0.9704, 0.3836, 0.4174], ["O", 0.4841, 0.8963, 0.6482], ["O", 0.681, 0.2203, 0.7064], ["Al", 0.8918, 0.46, 0.7442], ["O", 0.2146, 0.2494, 0.4859], ["O", 0.6173, 0.804, 0.8866], ["O", 0.1913, 0.9761, 0.8078], ["O", 0.9721, 0.5779, 0.6839], ["Hf", 0.7944, 0.8648, 0.8182], ["O", 0.3357, 0.7823, 0.1588], ["O", 0.3368, 0.4684, 0.5303], ["Hf", 0.9417, 0.7092, 0.5548], ["O", 0.9716, 0.4411, 0.8783], ["O", 0.6055, 0.4132, 0.5384], ["O", 0.4626, 0.2069, 0.5623], ["O", 0.0614, 0.1319, 0.3637], ["O", 0.6095, 0.1503, 0.0378], ["N", 0.4559, 0.5251, 0.2948]]}, "structure_after_r2scan": {"lattice_angstrom": [[11.146, 0.014, 0.004], [0.014, 11.443, -0.079], [0.004, -0.079, 11.166]], "sites_fractional": [["Al", 0.2124, 0.258, 0.0496], ["O", 0.245, 0.2318, 0.7568], ["Hf", 0.322, 0.4573, 0.1998], ["O", 0.4427, 0.8782, 0.3613], ["O", 0.3514, 0.2573, 0.9657], ["O", 0.2167, 0.9336, 0.5151], ["O", 0.7179, 0.0112, 0.9054], ["O", 0.1217, 0.6124, 0.5332], ["O", 0.9891, 0.4244, 0.1435], ["Al", 0.6151, 0.3626, 0.695], ["O", 0.0517, 0.138, 0.6808], ["O", 0.8517, 0.7911, 0.9729], ["O", 0.9476, 0.655, 0.3763], ["O", 0.2467, 0.0359, 0.3078], ["Hf", 0.0651, 0.2845, 0.8162], ["Hf", 0.3315, 0.3201, 0.6288], ["O", 0.2277, 0.4604, 0.7452], ["O", 0.1924, 0.5131, 0.3199], ["Hf", 0.2756, 0.7287, 0.9961], ["Hf", 0.7873, 0.4034, 0.4434], ["Hf", 0.0854, 0.9523, 0.6583], ["O", 0.8057, 0.8016, 0.4696], ["O", 0.1255, 0.6561, 0.893], ["O", 0.0544, 0.7816, 0.6708], ["O", 0.8101, 0.7889, 0.2062], ["O", 0.4747, 0.0721, 0.8104], ["O", 0.783, 0.5757, 0.523], ["Hf", 0.9332, 0.0753, 0.2369], ["O", 0.0384, 0.9173, 0.2607], ["Hf", 0.1598, 0.6294, 0.7159], ["O", 0.0219, 0.6483, 0.1385], ["O", 0.7961, 0.0129, 0.3063], ["N", 0.2637, 0.2774, 0.2028], ["O", 0.1181, 0.8568, 0.0147], ["Hf", 0.4646, 0.219, 0.1156], ["Hf", 0.0136, 0.5104, 0.3038], ["Hf", 0.4709, 0.7166, 0.2709], ["O", 0.459, 0.4166, 0.062], ["O", 0.3035, 0.7388, 0.6762], ["O", 0.7382, 0.988, 0.67], ["O", 0.9073, 0.1966, 0.8843], ["Hf", 0.5703, 0.0618, 0.6472], ["O", 0.1346, 0.1514, 0.9649], ["Hf", 0.7893, 0.143, 0.0099], ["Hf", 0.0474, 0.9964, 0.9338], ["N", 0.3889, 0.6222, 0.8823], ["N", 0.7809, 0.4842, 0.2805], ["O", 0.1627, 0.3724, 0.9576], ["N", 0.9408, 0.3221, 0.6758], ["Hf", 0.3469, 0.4525, 0.9003], ["Al", 0.2478, 0.5732, 0.4546], ["N", 0.942, 0.9693, 0.7854], ["Hf", 0.0708, 0.5283, 0.0085], ["Hf", 0.3686, 0.841, 0.5209], ["Al", 0.2172, 0.1891, 0.3336], ["N", 0.9158, 0.012, 0.0657], ["O", 0.47, 0.1143, 0.2689], ["Hf", 0.6046, 0.467, 0.1681], ["Hf", 0.0209, 0.2432, 0.521], ["O", 0.5517, 0.6362, 0.6509], ["Hf", 0.499, 0.5564, 0.4821], ["N", 0.2518, 0.5502, 0.0634], ["O", 0.6001, 0.6867, 0.4073], ["Hf", 0.3135, 0.0993, 0.8724], ["Hf", 0.9725, 0.8146, 0.1242], ["N", 0.617, 0.0478, 0.4752], ["N", 0.3636, 0.6816, 0.4398], ["O", 0.9945, 0.9513, 0.4974], ["Hf", 0.5374, 0.9759, 0.9663], ["Hf", 0.7887, 0.977, 0.4767], ["O", 0.7291, 0.4748, 0.7392], ["O", 0.8631, 0.2211, 0.1631], ["Al", 0.7055, 0.6101, 0.6595], ["O", 0.724, 0.3788, 0.059], ["O", 0.7268, 0.2555, 0.3887], ["O", 0.7944, 0.7294, 0.7007], ["Hf", 0.459, 0.7488, 0.7811], ["Al", 0.1173, 0.973, 0.3897], ["Hf", 0.5626, 0.198, 0.4031], ["Al", 0.8409, 0.3736, 0.1604], ["Hf", 0.3905, 0.966, 0.2082], ["Hf", 0.6837, 0.7784, 0.0717], ["O", 0.8713, 0.137, 0.5319], ["O", 0.3858, 0.8556, 0.9091], ["N", 0.3786, 0.0535, 0.0462], ["O", 0.4658, 0.3799, 0.7548], ["Hf", 0.7633, 0.675, 0.3345], ["O", 0.5445, 0.3154, 0.2511], ["N", 0.6214, 0.6475, 0.1655], ["Hf", 0.8534, 0.1368, 0.7123], ["N", 0.5584, 0.8917, 0.1263], ["N", 0.9691, 0.3836, 0.4207], ["O", 0.486, 0.8958, 0.6471], ["O", 0.6801, 0.2192, 0.708], ["Al", 0.8909, 0.4573, 0.7481], ["O", 0.2136, 0.2515, 0.4867], ["O", 0.6182, 0.8075, 0.8848], ["O", 0.1927, 0.9832, 0.8052], ["O", 0.9711, 0.5744, 0.6916], ["Hf", 0.7945, 0.8649, 0.817], ["O", 0.3355, 0.7836, 0.1606], ["O", 0.3421, 0.4655, 0.5244], ["Hf", 0.9389, 0.6934, 0.5591], ["O", 0.9673, 0.4379, 0.8835], ["O", 0.6056, 0.4101, 0.5388], ["O", 0.4616, 0.2078, 0.5667], ["O", 0.0615, 0.1381, 0.3583], ["O", 0.6083, 0.1467, 0.0405], ["N", 0.4594, 0.5293, 0.2916]]}, "run_times": ["r²SCAN and HSE06 on the channel in our DFT code, 2 runs (3 to 12 atoms): 24 to 45 s each on 16 vCPUs (AMD EPYC, Intel Xeon).", "melt, quench and vibrations of the glass with PET-MAD, 6 runs (109 atoms): 2,021 to 3,197 s each on 4 vCPUs (AMD EPYC).", "r²SCAN relaxation of the glass in our DFT code, 6 runs (109 atoms): 165 to 440 s each on 16 vCPUs (AMD EPYC).", "levels of the glass in our DFT code, once with HSE06 and twice with dielectric-dependent PBE0, 6 runs (109 atoms): 573 to 859 s each on 16 vCPUs (AMD EPYC, Intel Xeon).", "melt and quench of the film with PET-MAD, 16 runs (137 atoms): 1,731 to 6,063 s each on 4 vCPUs (AMD EPYC).", "relaxation of the sheet on the film with PET-MAD and D3, 16 runs (173 atoms): 442 to 648 s each on 4 vCPUs (AMD EPYC).", "r²SCAN+rVV10 relaxation of the stack in our DFT code, 16 runs (173 atoms): 139 to 261 s each on 16 vCPUs (AMD EPYC, Intel Xeon)."]}